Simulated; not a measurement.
{"formula": "Sr3(PO4)2", "space_group": "R-3m", "property": "relaxed structure and ground state", "method": {"name": "optB86b-vdW", "program": "VASP 6.6.1", "in_general": "The crystal is relaxed with density functional theory in VASP, a plane-wave PAW code, using optB86b-vdW, a nonlocal van der Waals functional, with spin. DFT starts from a learned potential's guess (PET-MAD or PET-OMat) where that lies near the starting structure, and from the starting structure too where the guess goes far. A few collinear magnetic orders are tried wherever a moment survives, and the relaxation keeps the starting symmetry unless such an order lowers it. All this is at 0 K, for perfectly ordered crystals, without zero-point energy, spin–orbit coupling or a Hubbard U. VASP gives the energies, forces and stresses, and our own optimiser moves the atoms and the cell, with the stress corrected for the finite cutoff."}, "values": {"volume_Å3_per_atom": 12.79, "density_g_per_cm3": 4.52, "formation_energy_eV_per_atom": -3.082, "band_gap_eV": 5.67, "least_direct_gap_eV": 5.85, "magnetic_order": "none"}, "structure": {"cell": {"a": 5.389, "c": 19.831}, "sites": [["Sr", "3a", 0, 0, 0], ["Sr", "6c", 0, 0, 0.2065], ["P", "6c", 0, 0, 0.4068], ["O", "6c", 0, 0, 0.329], ["O", "18h", 0.1572, 0.8428, 0.5665]], "relaxed_in": "optB86b-vdW", "starting_structure": "a measured one from the Crystallography Open Database", "before_relaxation": {"space_group": "R-3m", "cell": {"a": 5.388, "c": 19.786}, "sites": [["Sr", "3a", 0, 0, 0], ["Sr", "6c", 0, 0, 0.2067], ["P", "6c", 0, 0, 0.4065], ["O", "6c", 0, 0, 0.3284], ["O", "18h", 0.1562, 0.8438, 0.5669]]}}, "measured": ["Measured at 300 K: a = 5.388 Å and c = 19.786 Å (Ji et al., The Journal of Physical Chemistry C, 2015; COD 1529463). The relaxed volume is 0.3% larger. In the measured cell, the relaxed fractional coordinates put every atom within 0.02 Å of its measured place."], "notes_on_the_results": {"notes": ["Relaxed Sr₃(PO₄)₂: space group R-3m, 13 atoms in the primitive cell, 12.79 Å³ per atom, 4.52 g/cm³", "Neighbours: Sr1 has 12 O (6 at 2.58 and 6 at 3.11 Å). Sr2 has 10 O (1 at 2.43, 3 at 2.67 and 6 at 2.75 Å). P has 4 O (1 at 1.54 and 3 at 1.56 Å). O1 has 1 P at 1.54 Å and 4 Sr (1 at 2.43 and 3 at 3.11 Å). O2 has 1 P at 1.56 Å and 4 Sr (1 at 2.58, 1 at 2.67 and 2 at 2.75 Å). The shortest Sr–P distance is 3.29 Å and Sr–Sr 3.49 Å.", "Formation energy: −3.082 eV per atom, from fcc Sr (space group Fm-3m), black P (space group Cmce; measured enthalpies usually start from red P or else from white P, which lies higher) and O₂ molecules.", "Magnetism: no moments survive from a start with parallel spins.", "Band gap (optB86b-vdW): 5.67 eV, indirect, from the zone-boundary point k = (0, 0, 1.5) to Γ. The least direct gap is 5.85 eV, at Γ. Here k is in the reciprocal axes of the conventional cell."]}, "run_times": {"this_calculation": ["VASP, optB86b-vdW single point, 2 runs (13 atoms): 39 s (36 k-points, spin-polarised, light settings) and 67 s (196 k-points) on 16 vCPUs (Intel Xeon).", "The learned potential PET-OMat, finite-difference Hessian to precondition DFT's relaxation (13 atoms): 15 s on 4 vCPUs (AMD EPYC).", "VASP, optB86b-vdW relaxation (13 atoms, 36 k-points, 3 steps): 1.9 min on 16 vCPUs (Intel Xeon).", "VASP, optB86b-vdW single point with band energies (13 atoms, 108 k-points, bands at 67 k-points): 94 s on 16 vCPUs (AMD EPYC).", "Together these used 84 vCPU-minutes."]}}